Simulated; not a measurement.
{"material": "Co(0001) on KBr(110) (rock salt structure)", "family": "metal films on oxides and halides", "design": {"metal": "Co(0001)", "substrate": "KBr(110)"}, "interface": "Co(0001) on KBr(110) (rock salt structure)", "metal_structure": "hcp", "model": "A clean film on a clean face, at 0 K. It is strained to a common cell with at least six of its atoms to a layer, and never to a smaller one or a multiple of that, even where the two lattices match, so it usually meets the face at many different sites. The work of adhesion is the work to part them, or twice the metal's surface energy if that is less. The contact angle follows from it by the Young–Dupré equation.", "method": "r²SCAN+rVV10 with PAW at 450 eV, in the DFT code. The learned potential PET-MAD searched for the face's reconstruction and the film's placing, and DFT relaxed the lowest that it found, with the ceramic's lower half held and the film's outer layers rigid. There is no dipole correction. Each material's crystal and surface energy, and an insulator's band edges, were calculated once beforehand, and aren't among this design's timed runs.", "check_against_measurements": {"summary": "The work of adhesion was compared with published wetting, mostly read at second hand (Harding 1970, Ogino 1973, Li 1992, Gladkikh 2015, and others). Nearly all is of liquid drops, whose works were divided by 0.78, the median ratio of the liquids' measured tensions to the calculated surface energies. On 46 pairs, changes were 0.73 J/m² off, against 0.84 for predicting none, but changes of substrate alone were no better than predicting none, and Fe, Co and Ni on silica came out about 1 J/m² too low. So the least change is supported only for a change of metal. A single contact angle, fitted to all pairs, does better, at 0.60. Pairs that reacted in the laboratory were left out, though some are allowed here, such as Ti on MgO. The angle was not scored, and the height and the barrier are unchecked. Three pairs that were found later, on Y₂O₃ and BaTiO₃, were missed by 0.4 to 0.6 J/m², and leave those figures nearly as they are. Only 16 of the listed crystals were compared, so the rest are unchecked, as are films of Sb, Bi and compounds.", "properties": {"work of adhesion": {"bar": "missed, with an error in a change of 0.73 J/m² where at most 0.45 was allowed, and 73% of signs right where 80% were needed", "least_change_taken_as_resolved": "0.8 J/m²"}}, "failed": {"a work of adhesion's change between two substrates": "an error in a change of 0.68 J/m², against a bar of 0.45 and 0.60 for predicting no change"}}, "warnings": ["The pair was screened for reactions by a potential with no spin, which can miss this metal's."], "work_of_adhesion_J_per_m2": 0.54, "work_to_part_J_per_m2": 0.54, "work_to_part_before_sides_relax_J_per_m2": 0.59, "work_to_part_by_PET_MAD_J_per_m2": 0.49, "given_back_as_sides_relax_J_per_m2": {"film": 0.04, "ceramic": 0.01}, "contact_angle_degrees": 142, "metal_surface_energy_J_per_m2": 2.55, "ceramic_surface_energy_mean_of_both_faces_J_per_m2": 0.32, "first_layer_above_highest_ceramic_atom_angstrom": 2.6, "first_layer_to_nearest_ceramic_atom": {"Co–Br": {"least_angstrom": 2.65, "mean_angstrom": 3.52, "film_atoms": 17, "film_atoms_near_the_least": 4, "near_means_within_angstrom": 0.35}, "Co–K": {"least_angstrom": 3.22, "mean_angstrom": 3.73, "film_atoms": 17, "film_atoms_near_the_least": 7, "near_means_within_angstrom": 0.35}}, "in_the_top_angstrom_of_a_cell_of_the_bare_face": "1 Br and 1 K", "area_angstrom2": 90.6, "film_principal_strains": [0.0245, -0.0106], "angle_as_laid_between_film_shortest_in_plane_bond_and_face_shortest_repeat_degrees": 8.9, "k_mesh": [4, 2, 1], "electron_barrier_with_HSE06_edges_eV": 2.18, "ceramic_HSE06_gap_on_its_mesh_eV": 5.69, "barrier_range_over_the_middle_atoms_eV": 0.6, "barrier_definition": "The bulk's HSE06 conduction edge, lined up on the electrostatic potential at the slab's middle atoms, less the slab's r²SCAN+rVV10 Fermi level. The range is the span of those atoms' line-ups. That span is between single sites of a thin, relaxed slab, and isn't the mean's error. In 173 test designs the innermost atoms alone moved the mean by at most about 0.25 eV.", "bulk_HSE06_and_r2SCAN_edges_seconds_on_16_CPUs": 6, "crystals": ["KBr is indexed in Fm-3m, with a = 6.537 Å, as DFT relaxed it. It started from the Crystallography Open Database's entry 9008650, which PET-MAD relaxed first."], "structure_relaxed_by_PET_MAD": {"cell_angstrom": [[0.0, 6.537, 0.0], [-13.866, 0.0, 0.0], [0.0, 0.0, 26.551]], "elements": ["Br", "Br", "Br", "K", "K", "K", "Br", "Br", "Br", "K", "K", "K", "Br", "Br", "Br", "K", "K", "K", "Br", "Br", "Br", "K", "K", "K", "Co", "Co", "Co", "Co", "Co", "Co", "Co", "Co", "Co", "Co", "Co", "Co", "Co", "Co", "Co", "Co", "Co", "Co", "Co", "Co", "Co", "Co", "Co", "Co", "Co", "Co", "Co", "Co", "Co", "Co", "Co", "Co", "Co", "Co", "Co", "Co", "Co", "Co", "Co", "Co", "Co", "Co", "Co", "Co", "Co", "Co", "Co", "Co", "Co", "Co", "Co", "Co", "Co", "Co", "Co", "Co", "Co", "Co", "Co", "Co", "Co", "Co", "Co", "Co", "Co", "Co", "Co", "Co"], "positions_angstrom": [[-9.24, 3.266, 5.5], [-4.618, 3.266, 5.5], [-13.862, 3.266, 5.5], [-9.247, 6.532, 5.529], [-4.625, 6.532, 5.529], [-0.003, 6.532, 5.529], [-6.933, 0.0, 7.754], [-2.311, 0.0, 7.754], [-11.555, 0.0, 7.754], [-6.933, 3.268, 7.754], [-2.311, 3.268, 7.754], [-11.555, 3.268, 7.754], [-9.244, 3.254, 10.068], [-4.649, 3.34, 10.098], [-0.002, 3.192, 10.108], [-9.23, -0.013, 10.158], [-4.626, 0.073, 10.195], [0.024, -0.084, 10.202], [-6.987, 6.833, 12.699], [-2.306, 6.52, 12.637], [-11.425, 6.228, 12.659], [-6.985, 3.502, 12.348], [-2.35, 3.233, 12.354], [-11.518, 2.993, 12.339], [-14.522, 8.564, 15.254], [-13.742, 6.226, 15.251], [-12.954, 10.434, 15.259], [-17.004, 8.94, 15.292], [-16.194, 6.614, 15.104], [-15.356, 10.815, 15.282], [-19.412, 9.318, 15.266], [-18.62, 7.012, 15.239], [-17.839, 11.189, 15.251], [-21.908, 9.694, 15.28], [-21.083, 7.37, 15.118], [-20.264, 11.568, 15.263], [-24.319, 10.059, 15.276], [-23.528, 7.8, 15.242], [-22.709, 5.417, 15.247], [-25.979, 8.186, 15.28], [-25.17, 5.855, 15.104], [-15.664, 9.444, 17.137], [-14.882, 7.116, 17.09], [-14.034, 11.378, 17.133], [-18.114, 9.828, 17.134], [-17.304, 7.491, 17.098], [-16.483, 11.776, 17.098], [-20.556, 10.219, 17.125], [-19.773, 7.879, 17.095], [-18.932, 5.604, 17.122], [-23.005, 10.603, 17.134], [-22.187, 8.254, 17.094], [-21.387, 5.995, 17.105], [-25.449, 11.014, 17.093], [-24.633, 8.669, 17.131], [-23.853, 6.354, 17.089], [-13.223, 9.054, 17.128], [-26.273, 6.734, 17.105], [-14.566, 8.537, 19.048], [-13.751, 6.23, 19.048], [-12.935, 10.459, 19.048], [-17.013, 8.921, 19.048], [-16.198, 6.614, 19.048], [-15.382, 10.844, 19.048], [-19.46, 9.306, 19.048], [-18.645, 6.999, 19.048], [-17.829, 11.228, 19.048], [-21.907, 9.69, 19.048], [-21.092, 7.383, 19.048], [-20.276, 11.613, 19.048], [-24.354, 10.075, 19.048], [-23.539, 7.768, 19.048], [-22.723, 5.461, 19.048], [-25.986, 8.152, 19.048], [-25.17, 5.845, 19.048], [-15.654, 9.434, 21.051], [-14.838, 7.127, 21.051], [-14.023, 11.357, 21.051], [-18.101, 9.819, 21.051], [-17.285, 7.512, 21.051], [-16.47, 11.741, 21.051], [-20.548, 10.203, 21.051], [-19.732, 7.896, 21.051], [-18.917, 5.589, 21.051], [-22.995, 10.588, 21.051], [-22.179, 8.28, 21.051], [-21.364, 5.974, 21.051], [-25.442, 10.972, 21.051], [-24.626, 8.665, 21.051], [-23.811, 6.358, 21.051], [-13.207, 9.05, 21.051], [-26.258, 6.742, 21.051]]}, "structure_relaxed_by_DFT": {"cell_angstrom": [[0.0, 6.537, 0.0], [-13.866, 0.0, 0.0], [0.0, 0.0, 26.551]], "elements": ["Br", "Br", "Br", "K", "K", "K", "Br", "Br", "Br", "K", "K", "K", "Br", "Br", "Br", "K", "K", "K", "Br", "Br", "Br", "K", "K", "K", "Co", "Co", "Co", "Co", "Co", "Co", "Co", "Co", "Co", "Co", "Co", "Co", "Co", "Co", "Co", "Co", "Co", "Co", "Co", "Co", "Co", "Co", "Co", "Co", "Co", "Co", "Co", "Co", "Co", "Co", "Co", "Co", "Co", "Co", "Co", "Co", "Co", "Co", "Co", "Co", "Co", "Co", "Co", "Co", "Co", "Co", "Co", "Co", "Co", "Co", "Co", "Co", "Co", "Co", "Co", "Co", "Co", "Co", "Co", "Co", "Co", "Co", "Co", "Co", "Co", "Co", "Co", "Co"], "positions_angstrom": [[-9.24, 3.266, 5.5], [-4.618, 3.266, 5.5], [-13.862, 3.266, 5.5], [-9.247, 6.532, 5.529], [-4.625, 6.532, 5.529], [-0.003, 6.532, 5.529], [-6.933, 0.0, 7.754], [-2.311, 0.0, 7.754], [-11.555, 0.0, 7.754], [-6.933, 3.268, 7.754], [-2.311, 3.268, 7.754], [-11.555, 3.268, 7.754], [-9.238, 3.253, 10.057], [-4.638, 3.223, 10.052], [0.013, 3.28, 10.041], [-9.25, -0.016, 10.134], [-4.636, -0.047, 10.135], [0.006, 0.013, 10.125], [-6.975, 6.383, 12.597], [-2.318, 6.51, 12.415], [-11.549, 6.616, 12.519], [-6.934, 3.118, 12.233], [-2.301, 3.242, 12.215], [-11.557, 3.358, 12.23], [-14.551, 8.563, 15.222], [-13.757, 6.231, 15.211], [-12.931, 10.469, 15.242], [-17.01, 8.941, 15.251], [-16.194, 6.628, 15.063], [-15.358, 10.852, 15.249], [-19.43, 9.329, 15.244], [-18.628, 7.03, 15.22], [-17.812, 11.23, 15.225], [-21.897, 9.696, 15.257], [-21.078, 7.409, 15.091], [-20.261, 11.62, 15.17], [-24.328, 10.096, 15.263], [-23.527, 7.797, 15.217], [-22.721, 5.456, 15.203], [-25.975, 8.179, 15.198], [-25.168, 5.86, 15.085], [-15.666, 9.461, 17.15], [-14.876, 7.145, 17.1], [-14.036, 11.384, 17.146], [-18.109, 9.845, 17.16], [-17.3, 7.521, 17.116], [-16.487, 11.788, 17.108], [-20.556, 10.248, 17.136], [-19.77, 7.918, 17.117], [-18.944, 5.61, 17.119], [-23.003, 10.619, 17.158], [-22.198, 8.291, 17.13], [-21.381, 6.012, 17.086], [-25.456, 11.011, 17.127], [-24.65, 8.684, 17.144], [-23.847, 6.369, 17.094], [-13.219, 9.063, 17.143], [-26.271, 6.757, 17.092], [-14.55, 8.543, 19.178], [-13.734, 6.236, 19.178], [-12.918, 10.465, 19.178], [-16.996, 8.927, 19.178], [-16.181, 6.62, 19.178], [-15.365, 10.85, 19.178], [-19.443, 9.312, 19.178], [-18.628, 7.005, 19.178], [-17.812, 11.234, 19.178], [-21.89, 9.696, 19.178], [-21.075, 7.389, 19.178], [-20.259, 11.619, 19.178], [-24.337, 10.081, 19.178], [-23.522, 7.774, 19.178], [-22.706, 5.467, 19.178], [-25.969, 8.158, 19.178], [-25.153, 5.851, 19.178], [-15.637, 9.44, 21.182], [-14.821, 7.133, 21.182], [-14.006, 11.363, 21.182], [-18.084, 9.825, 21.182], [-17.268, 7.518, 21.182], [-16.453, 11.747, 21.182], [-20.531, 10.209, 21.182], [-19.715, 7.902, 21.182], [-18.9, 5.595, 21.182], [-22.978, 10.594, 21.182], [-22.162, 8.286, 21.182], [-21.347, 5.98, 21.182], [-25.425, 10.978, 21.182], [-24.609, 8.671, 21.182], [-23.794, 6.364, 21.182], [-13.19, 9.056, 21.182], [-26.241, 6.748, 21.182]]}, "notes_on_the_results": {"warnings": ["The ceramic's top, from which the height is taken, is at its highest Br, and 0.21 Å above the bare face's. Of the atoms in its outer 1 Å, 2 of 3 Br have risen by 0.14 to 0.21 Å. The rest have kept their heights within 0.1 Å."]}, "run_times": ["search of a film's placings with PET-MAD (92 atoms): 53 s on 16 vCPUs (AMD EPYC).", "r²SCAN+rVV10 relaxation of a slab, 5 runs (24 to 92 atoms): 32 to 927 s each on 16 vCPUs (AMD EPYC, Intel Xeon).", "r²SCAN+rVV10 levels of a slab (92 atoms): 165 s on 16 vCPUs (AMD EPYC)."]}